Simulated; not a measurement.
{"formula": "BiCrO3", "space_group": "Pnma", "property": "Bader charges", "method": {"name": "r²SCAN+U (U = 1 eV on Cr), with Bader's analysis of the density", "program": "our DFT code", "known_error": "In our tests on over 100 crystals, our DFT code's and VASP's mean charges of an element differed by 0.01 e in the median, and by about 0.3 e at most, in perchlorates, where our DFT code's match a calculation with all the electrons."}, "notes": ["A Bader charge is not an oxidation state: in a salt it's usually smaller, and in an alloy it also counts how the atoms share the space.", "Our own script averages the atoms' charges, and gives any maximum of the density on a bond between two like atoms of a non-metal or metalloid to those atoms.", "The values leave out spin–orbit coupling.", "The remaining notes are on the crystal's structure and ground state.", "The measured crystal that matches it was made under high pressure, and may be only metastable at normal pressure.", "In our tests on oxides, the gap in r²SCAN with a U missed measured ones by 0.5 eV on average, and was about as often too wide as too narrow.", "With spin–orbit coupling a gap in r²SCAN+U is usually too narrow, so it needn't be nearer the real one than the gap without.", "r²SCAN+U can choose the wrong magnetic order, or give one to a crystal that really has none."], "values": {"mean_charges_e": {"Bi": 1.97, "Cr": 1.87, "O": -1.28}, "mean_basin_volumes_Å3": {"Bi": 16.2, "Cr": 7.5, "O": 11.5}}, "structure": {"cell": {"a": 5.574, "b": 7.741, "c": 5.405}, "sites": [["Bi", "4c", 0.0479, 0.25, 0.4921], ["Cr", "4a", 0, 0, 0], ["O", "4c", 0.4762, 0.25, 0.5879], ["O", "8d", 0.2034, 0.5426, 0.7002]], "relaxed_in": "r²SCAN+U (U = 1 eV on Cr)", "starting_structure": "a measured one from the Crystallography Open Database"}, "ground_state": {"method": "r²SCAN+U", "program": "our DFT code", "energy_above_hull_meV_per_atom": 19, "magnetic_order": "antiferromagnetic"}, "run_times": {"this_property": ["Our DFT code, r²SCAN+U single point with Bader charges (20 atoms, 180 k-points, spin-polarised): 33 s on 16 vCPUs (Intel Xeon)."]}}